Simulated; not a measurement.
{"formula": "SnTe", "space_group": "Pnma", "property": "point defect", "of": {"defect": "I on Te's site"}, "method": {"name": "HSE06 supercell at one k-point, with the atoms held where r²SCAN+rVV10 left them after a search in PBEsol, and corrected for its size", "program": "VASP 6.6.1, with our DFT code for the band gap and the permittivities, and pydefect 0.10.1 for the correction", "known_error": "Twenty donors' levels were 0.13 eV from measured ones on average, but the eight deeper than 0.1 eV were 0.3 off and the worst 1.2."}, "notes": ["Charges from +1 to −1 were calculated, in a supercell of 48 atoms whose images lie 9.5 Å apart. There, at one mean-value k-point, away from Γ, VASP relaxed eleven defect structures with PBEsol, and then, with r²SCAN+rVV10, the best at each charge that the defect held. A relaxation stops, often at its first step in the second functional, once it is predicted to gain under 4 meV more in the first or 8 meV in the second, and that gain is counted. One that runs out of steps may have up to 50 meV left. The size correction (after Kumagai and Oba) uses a static permittivity of 26 to 54 by axis.", "Only the nearest neighbours are listed, so longer bonds may be left out.", "A shallow level's depth isn't the hybrid's own, since the model takes its mass and permittivity from the study in r²SCAN."], "caution": "Some of these results are doubtful; see the notes after them.", "structure": {"cell": {"a": 12.256, "b": 4.429, "c": 4.748}, "sites": [["Sn", "4c", 0.12, 0.25, 0.0922], ["Te", "4c", 0.358, 0.25, 0.0112]], "relaxed_in": "r²SCAN+rVV10", "starting_structure": "a calculated one from the Open Quantum Materials Database"}, "values": {"host_band_gap_eV": 0.47, "stable_charges": [1, 0], "transition_levels": [{"charges": "+1/0", "above_valence_band_eV": 0.47, "below_conduction_band_eV": 0.0, "kind": "shallow donor"}]}, "ground_state": {"method": "r²SCAN+rVV10", "program": "our DFT code", "energy_above_hull_meV_per_atom": 13, "magnetic_order": "none"}, "notes_on_the_results": {"notes": ["VASP then ran HSE06 on two of the defect's structures and on the perfect cell, with the atoms held. Those are the states that were stable in r²SCAN or might become so, and the hybrid hasn't tested any other charge. The valence-band top is the perfect cell's highest level, moved by r²SCAN's step from its k-point to the true top, and the gap of 0.5 eV is HSE06's by our DFT code. These values leave out spin–orbit coupling, which narrows the ground state's gap by 0.08 eV.", "As the Fermi level rises through the gap, the defect's charge goes from +1 to 0. (+1/0) is shallow: no deeper state of its electron was found, and a hydrogen-like model with a calculated band mass of 0.19 free-electron masses binds it by under 0.01 eV. No negative state was found to be stable in the gap.", "Counting from the valence-band top, the study from r²SCAN+rVV10's energies, in the same gap, has (+1/0) shallow, under 0.01 eV from the conduction-band bottom by a hydrogen-like model.", "At a charge of +1, it has 5 Sn at 3.19 to 3.68 Å, where Te had 5 Sn at 2.94 to 3.55 Å.", "In HSE06 some of the charge is in a band at a charge of 0, so that state is left out.", "At a charge of −1 the extra electrons spread widely from each of the search's usual starting structures that settled in PBEsol, whose conduction band lies too low. So four distorted starting structures were relaxed again at a k-point where that band lies 0.57 eV higher. None gave a settled structure with those electrons localised in the gap. A DX centre isn't ruled out.", "These further numbers aren't settled. A state at a charge of 0 isn't counted, since some of the charge is in a band. If it is counted, then by HSE06's own states, at +1 and 0, (+1/0) lies 0.51 eV inside the conduction band. The energy of so spread an electron depends on the cell. At its one k-point, the perfect crystal's lowest empty level lies 0.78 eV above the conduction-band bottom, and the electron gains up to 0.08 eV by exchange with itself.", "The remaining notes are on the crystal's structure and ground state.", "The crystal lies 13 meV per atom above another structure of this formula, a measured one (COD 4031692) in space group Fm-3m.", "In r²SCAN+rVV10, a gap as narrow as this crystal's is often half the real one, or less."]}, "run_times": {"this_property": ["Our DFT code, r²SCAN single point, 2 runs (8 atoms): 8 s (40 k-points) and 15 s (168 k-points) on 4 vCPUs (AMD EPYC).", "Our DFT code, r²SCAN single point with band energies (8 atoms, 100 k-points, bands at 121 k-points): 8 s on 16 vCPUs (AMD EPYC).", "Our DFT code, r²SCAN single point with band energies, 4 runs (8 atoms): from 10 s (72 k-points, bands at 4 k-points) to 14 s (100 k-points, bands at 10 k-points) on 4 vCPUs, summing to 48 s.", "Our DFT code, HSE06 single point with band energies (8 atoms, 72 k-points, bands at 8 k-points): 3.0 min on 16 vCPUs (AMD EPYC).", "Our DFT code, r²SCAN DFPT Γ-point phonons, permittivity and Born charges with their ground state (8 atoms, 168 k-points, further k-points of its own for the field's response): 1.7 min on 16 vCPUs (AMD EPYC).", "pydefect, finite-size charge corrections, 11 runs: 2 to 4 s each on 4 vCPUs, summing to 33 s.", "Its runs, timed or not, include those on the perfect crystal, and the semilocal search for the defect's structures."]}}